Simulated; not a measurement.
{"formula": "Ag2NbO2(PO4)", "space_group": "C2/m", "property": "spin–orbit splittings at the band edges", "method": {"name": "r²SCAN with spin–orbit coupling", "program": "dft", "known_error": "In our tests on 11 semiconductors with no atom heavier than tellurium, r²SCAN's split-off energies were typically 5% under the measured ones (in Carrier and Wei, arXiv:cond-mat/0403409), while its gaps are usually too narrow, and its spin splittings have had only one test against measurement (Sakano et al., arXiv:1205.3005)."}, "notes": ["The bands, and so the gap, were made self-consistent with spin–orbit coupling, with no atom moved.", "The crystal has an inversion, which with time reversal keeps every level twofold, so no band's spins are split.", "Coordinates of k are in the reciprocal axes of the conventional cell.", "The remaining notes are on the crystal's structure and ground state.", "r²SCAN puts Cu's and Ag's filled d levels too high, so such a compound's gap is typically 0.8 to 1.5 eV too narrow, and can close."], "structure": {"cell": {"a": 12.91, "b": 6.504, "c": 6.356, "beta": 87.28}, "sites": [["Ag", "8j", 0.1365, 0.2451, 0.1145], ["Nb", "4i", 0.387, 0, 0.408], ["P", "4i", 0.1512, 0, 0.6567], ["O", "4i", 0.0993, 0, 0.8761], ["O", "4i", 0.2709, 0, 0.6669], ["O", "4i", 0.3067, 0, 0.1871], ["O", "4i", 0.4782, 0, 0.705], ["O", "8j", 0.119, 0.1912, 0.5318]], "relaxed_in": "r²SCAN", "starting_structure": "a calculated one from the Open Quantum Materials Database"}, "values": {"r²SCAN_gap_without_the_coupling_eV": 2.78, "r²SCAN_gap_with_the_coupling_eV": 2.72, "valence_top_at": "zone-boundary point k = (1, 0, 0)", "conduction_bottom_at": "Γ", "valence_spin_splitting_meV": 0, "valence_spin_splitting_coefficient_α_eV_Å": 0, "conduction_spin_splitting_meV": 0, "conduction_spin_splitting_coefficient_α_eV_Å": 0}, "ground_state": {"method": "r²SCAN", "program": "dft", "energy_above_hull_meV_per_atom": 26, "magnetic_order": "none"}, "notes_on_the_results": {"notes": ["Without the coupling, neither edge is a threefold level that lies clear of the other bands, so no split-off energy is given."]}, "run_times": {"this_property": ["r²SCAN+SOC single point with band energies (20 atoms, 36 k-points, with a search for the band edges over many further k-points): 18 s on 16 vCPUs (AMD EPYC)."]}}